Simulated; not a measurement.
{"formula": "GaVF6", "space_group": "R-3", "property": "lattice thermal conductivity", "of": {"temperature_K": 600}, "method": {"name": "the phonons' Boltzmann equation with three-phonon, four-phonon and isotope scattering but none by spins, and wave-like tunnelling between branches, on forces from r²SCAN+U", "program": "The DFT code, phono3py 4.13 and FourPhonon 1.3, with our own scripts for the force constants", "known_error": "In our test of r²SCAN near 300 K on 7 crystals with such strongly damped phonons, it was typically a factor of 1.4 from the measured value, and mostly too low. None of those was a metal or a magnet, or held hydrogen."}, "notes": ["The crystal is taken as perfectly ordered, and any mixing of its elements on one kind of site, as in a solid solution, would usually lower the conductivity, and greatly if their masses differ widely.", "The conductivity is a mean over directions, for the perfect lattice as it is at 0 K, whether or not that survives to this temperature.", "The force constants were fitted to the forces in 170 randomly displaced supercells, with Born charges found by perturbation theory with PBEsol+U, on the crystal as relaxed in that, with a U of 2.4 eV on V.", "The forces are those of the ferromagnetic state that was calculated, at 0 K. Heat that the spins carry is left out, and so is their scattering of phonons. That scattering would lower the lattice's part, above all where the spins are disordered. In our test at 300 K, MnF₂, MnO and MnTe, and NiO and Fe₂O₃ with a U, came out at 0.7 to 1.4 times their measured conductivities, but Cr₂O₃ at 3.4 times.", "The strongest bonds set the cubic forces' share, which says little of a loosely held atom.", "The carriers' medians are weighted by the heat that each mode carries, and that of the free path needn't be the product of the other two. These medians follow whichever modes still carry the heat, so more scattering can raise them.", "Branches are counted from the lowest at each wavevector.", "The phonons' mesh has 1,089 wavevectors, and a listed mode's share of the heat is that of all its equivalent wavevectors together. The modes nearest Γ also stand for the longer waves that the mesh misses, so their shares, and those of the lowest frequencies, depend on the mesh.", "Tunnelling between branches is in the conductivity, and is left out of the shares of the heat and of the medians.", "The heat capacity and the diffusivity too are the vibrations' alone.", "Wavevectors q are in the reciprocal axes of the conventional cell.", "The remaining notes are on the crystal's structure and ground state.", "In our tests on five chlorides and bromides, the gap in r²SCAN with a U was up to 1.5 eV too narrow. We have tested no fluoride, whose gap may be several eV too narrow.", "r²SCAN+U can choose the wrong magnetic order, or give one to a crystal that really has none."], "caution": "Some of these results are doubtful; see the notes after them.", "structure": {"cell": {"a": 5.007, "c": 13.29}, "sites": [["Ga", "3a", 0, 0, 0], ["V", "3b", 0, 0, 0.5], ["F", "18f", 0.005, 0.3834, 0.7486]], "relaxed_in": "r²SCAN+U (U = 1 eV on V)", "starting_structure": "a calculated one from the Alexandria database"}, "values": {"conductivity_W_per_m_K": 4.8, "conductivity_by_axis_W_per_m_K": {"a": 4.3, "b": 4.3, "c": 6.0}, "isotopically_pure_conductivity_W_per_m_K": 4.8, "conductivity_in_100_nm_grains_W_per_m_K": 4.2, "conductivity_by_axis_within_one_100_nm_grain_W_per_m_K": {"a": 3.7, "b": 3.7, "c": 5.0}, "frequency_below_which_heat_is_carried_in_100_nm_grains_cm-1": {"50%": 91, "90%": 353}, "percent_of_heat_by_the_lowest_three_branches_in_100_nm_grains": 74, "lattice_thermal_diffusivity_mm2_per_s": 1.5, "isochoric_heat_capacity_MJ_per_m3_K": 3.26, "heat_carriers": {"median_free_path_nm": 8.7, "median_speed_km_per_s": 3.4, "median_lifetime_ps": 2.6, "percent_of_heat_capacity_that_carries_half_the_heat": 2.1}, "frequency_below_which_heat_is_carried_cm-1": {"50%": 81, "90%": 308}, "percent_of_heat_by_frequency_cm-1": {"0 to 50": 27, "50 to 100": 35, "100 to 150": 16, "150 to 200": 5, "200 to 250": 4, "250 to 300": 2, "300 to 350": 2, "350 to 400": 2, "400 to 450": 2, "over 450": 4}, "percent_of_heat_by_branch": {"1": 32, "2": 29, "3": 16, "4": 1, "5": 1, "6": 1, "7 to 24": 18}, "modes_that_carry_the_most_heat": [{"branch": 2, "at": "q = (1/11, 0, 0)", "equivalent_wavevectors": 6, "frequency_cm-1": 25, "speed_km_per_s": 4.4, "lifetime_ps": 24, "percent_of_heat": 4.2}, {"branch": 1, "at": "q = (1/11, 0, 0)", "equivalent_wavevectors": 6, "frequency_cm-1": 22, "speed_km_per_s": 4.4, "lifetime_ps": 23, "percent_of_heat": 4.1}, {"branch": 3, "at": "q = (1/11, 0, 0)", "equivalent_wavevectors": 6, "frequency_cm-1": 35, "speed_km_per_s": 5.9, "lifetime_ps": 8.8, "percent_of_heat": 2.8}, {"branch": 2, "at": "q = (0, 1/11, 1/3)", "equivalent_wavevectors": 6, "frequency_cm-1": 33, "speed_km_per_s": 4.0, "lifetime_ps": 18, "percent_of_heat": 2.8}, {"branch": 3, "at": "q = (0, 0, 1/3)", "equivalent_wavevectors": 2, "frequency_cm-1": 47, "speed_km_per_s": 5.5, "lifetime_ps": 12, "percent_of_heat": 1.5}, {"branch": 1, "at": "q = (0, 1/11, 1/3)", "equivalent_wavevectors": 6, "frequency_cm-1": 28, "speed_km_per_s": 2.9, "lifetime_ps": 15, "percent_of_heat": 1.2}, {"branch": 1, "at": "q = (1/11, 0, 1/3)", "equivalent_wavevectors": 6, "frequency_cm-1": 26, "speed_km_per_s": 2.5, "lifetime_ps": 20, "percent_of_heat": 1.2}, {"branch": 3, "at": "q = (1/11, 0, 1/3)", "equivalent_wavevectors": 6, "frequency_cm-1": 58, "speed_km_per_s": 5.1, "lifetime_ps": 4.7, "percent_of_heat": 1.2}], "heat_capacity_weighted_anharmonic_linewidth_percent_of_frequency": 5.1, "cubic_forces_at_classical_thermal_displacements_percent_of_harmonic": 26, "four_phonon_percent_of_heat_carrying_phonons_scattering": 14, "tunnelling_percent_of_conductivity": 14}, "ground_state": {"method": "r²SCAN+U", "program": "dft", "energy_above_hull_meV_per_atom": 0, "magnetic_order": "ferromagnetic", "kind_of_order_is_decided_in_this_method": false}, "notes_on_the_results": {"notes": ["The conductivity would be 15% higher without four-phonon scattering, and 1% lower in the relaxation-time approximation.", "Our own correction for the longest sound waves, which phono3py's mesh samples poorly, gives 8% of the conductivity.", "The grains' walls are taken to scatter every phonon. The conductivity in grains includes 0.68 W/(m K) of tunnelling, which was calculated again with the walls' scattering added to the modes' widths. The values by axis within one grain include tunnelling.", "Tunnelling isn't calculated again for the mean values without four-phonon scattering and with one isotope of each element, but is held at 0.68 W/(m K).", "By the fitted force constants, the lowest optical mode at Γ is 136 cm⁻¹, with 100% of its kinetic energy on F; and the lowest mode of the waves that double the cell, at q = (0, 1/2, 1), is 77 cm⁻¹, with 39% of its kinetic energy on F, 37% on Ga and 24% on V. A mode can be low because its atoms are heavy, so these shares needn't show which atom is held most loosely.", "At 600 K its phonons are strongly damped. Heat then also shifts their frequencies, which is left out, and can change the value by a third or more.", "A separate calculation of its harmonic spectrum, by frozen waves, found no imaginary mode at its own wavevectors.", "The remaining notes are on the crystal's structure and ground state.", "The magnetic order is undecided, since the lowest states are too close to rank with confidence."]}, "run_times": {"this_property": ["Drawing of randomly displaced supercells: 2 s on 4 vCPUs (AMD EPYC).", "r²SCAN+U single point, 158 runs (spin-polarised): from 12 s (24 atoms, 24 k-points) to 1.9 min (40 atoms, 12 k-points) on 16 vCPUs, summing to 78 min.", "r²SCAN+U single point, 16 runs (24 atoms, 18 k-points, spin-polarised): 29 to 61 s each on 4 vCPUs (AMD EPYC), summing to 12 min.", "PBEsol+U single point, 5 runs (8 atoms, spin-polarised): from 6 s (98 k-points) to 14 s (432 k-points) on 4 vCPUs (AMD EPYC), summing to 39 s.", "PBEsol+U search for the lowest filling of the orbitals, 2 runs (8 atoms, 3×3×3 k-mesh, spin-polarised, light settings): 3 to 11 s each on 4 vCPUs (AMD EPYC).", "PBEsol+U relaxation (8 atoms, 98 k-points, spin-polarised, 7 steps): 14 s on 4 vCPUs (AMD EPYC).", "PBEsol+U single point with band energies, 2 runs (8 atoms, 432 k-points, spin-polarised): 10 s (bands at 11 k-points) and 14 s (bands at 91 k-points) on 4 vCPUs (AMD EPYC).", "PBEsol+U DFPT permittivity and Born charges with their ground state (8 atoms, 162 k-points, further k-points of its own for the field's response, spin-polarised): 13 s on 16 vCPUs (AMD EPYC).", "phono3py and FourPhonon, phonon Boltzmann transport with three-phonon scattering and randomly sampled four-phonon processes, after a fit of force constants to given forces (8 atoms, 1,089 three-phonon q-points): 4.0 min on 16 vCPUs (AMD EPYC).", "Together these used 23 vCPU-hours."]}}